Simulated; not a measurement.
{"formula": "ZrS2", "space_group": "R-3m", "property": "spin–orbit splittings at the band edges", "method": {"name": "r²SCAN with spin–orbit coupling", "program": "dft", "known_error": "In our tests on 11 semiconductors with no atom heavier than tellurium, r²SCAN's split-off energies were typically 5% under the measured ones (in Carrier and Wei, arXiv:cond-mat/0403409), while its gaps are usually too narrow, and its spin splittings have had only one test against measurement (Sakano et al., arXiv:1205.3005)."}, "notes": ["The bands, and so the gap, were made self-consistent with spin–orbit coupling, with no atom moved.", "The crystal has an inversion, which with time reversal keeps every level twofold, so no band's spins are split.", "Coordinates of k are in the reciprocal axes of the conventional cell.", "The remaining notes are on the crystal's structure and ground state.", "The gap in r²SCAN+rVV10 is typically 20 to 30% too narrow, by our tests."], "structure": {"cell": {"a": 3.676, "c": 35.553}, "sites": [["Zr", "6c", 0, 0, 0.0824], ["S", "6c", 0, 0, 0.2104], ["S", "6c", 0, 0, 0.3752]], "relaxed_in": "r²SCAN+rVV10", "starting_structure": "a calculated one from the Alexandria database"}, "values": {"r²SCAN_gap_without_the_coupling_eV": 1.15, "r²SCAN_gap_with_the_coupling_eV": 1.15, "valence_top_at": "near k = (0.05, 0.04, 0.01)", "conduction_bottom_at": "zone-boundary point k = (0.5, 0, 0.5)", "valence_spin_splitting_meV": 0, "valence_spin_splitting_coefficient_α_eV_Å": 0, "conduction_spin_splitting_meV": 0, "conduction_spin_splitting_coefficient_α_eV_Å": 0}, "measured": ["Measured on ZrS2 (1T, P-3m1): band gap 1.68 eV.", "Measured on ZrS2 (phase not stated): band gap 1.68 eV (indirect).", "Measured on ZrS2 (P-3m1): band gap 1.82 eV."], "ground_state": {"method": "r²SCAN+rVV10", "program": "dft", "energy_above_hull_meV_per_atom": 0, "magnetic_order": "none"}, "notes_on_the_results": {"notes": ["Without the coupling, neither edge is a threefold level that lies clear of the other bands, so no split-off energy is given."]}, "run_times": {"this_property": ["r²SCAN single point, 2 runs (6 atoms): 6 s (100 k-points) and 7 s (338 k-points) on 4 vCPUs (AMD EPYC).", "r²SCAN single point with band energies, 3 runs (6 atoms, 100 k-points): from 5 s (bands at 8 k-points) to 9 s (bands at 61 k-points) on 4 vCPUs (AMD EPYC), summing to 20 s.", "r²SCAN+SOC single point with band energies (6 atoms, 100 k-points, with a search for the band edges over many further k-points): 6 s on 16 vCPUs (AMD EPYC).", "Together these used 3.8 vCPU-minutes."]}}